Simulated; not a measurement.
{"formula": "C18H12O14Yb2", "space_group": "P-1", "property": "Bader charges", "method": {"name": "r²SCAN+rVV10, with Bader's analysis of the density", "program": "our DFT code", "known_error": "In our tests on over 100 crystals, our DFT code's and VASP's mean charges of an element differed by 0.01 e in the median, and by about 0.3 e at most, in perchlorates, where our DFT code's match a calculation with all the electrons."}, "notes": ["Sites are numbered by element in the order of the structure's list, and are given only where an element's atoms differ by 0.05 e or more.", "A Bader charge is not an oxidation state: in a salt it's usually smaller, and in an alloy it also counts how the atoms share the space.", "Our own script averages the atoms' charges, and gives any maximum of the density on a bond between two like atoms of a non-metal or metalloid to those atoms.", "The values leave out spin–orbit coupling.", "The remaining notes are on the crystal's structure and ground state.", "r²SCAN binds trivalent Yb too weakly, by about 0.6 eV for each Yb atom beyond its usual error, and divalent YbCl₂ by 0.4, in our tests against measurement. It also puts Yb's filled 4f levels too high, which narrows the gap of a compound of divalent Yb or closes it.", "Beside the open 4f shell of trivalent Ce, Eu or Yb, the gap in r²SCAN+rVV10 usually opens at the 4f levels, and was 4 to 8 times too narrow in our tests on five oxides.", "r²SCAN+rVV10 can choose the wrong magnetic order, or give one to a crystal that really has none."], "caution": "The crystal's structure or ground state is in some doubt; see the notes after the results.", "values": {"mean_charges_e": {"Yb": 2.28, "H": 0.27, "C": 0.56, "O": -1.28}, "charges_of_unlike_sites_e": {"H1": 0.1, "H2": 0.08, "H3": 0.09, "H4": 0.64, "H5": 0.1, "H6": 0.65, "C1": -0.02, "C2": 1.68, "C3": -0.02, "C4": -0.02, "C5": 1.73, "C6": -0.02, "C7": -0.03, "C8": 1.74, "C9": -0.02}, "mean_basin_volumes_Å3": {"Yb": 11.8, "H": 4.6, "C": 9.2, "O": 15.5}}, "structure": {"cell": {"a": 6.992, "b": 7.47, "c": 10.1, "alpha": 74.52, "beta": 71.4, "gamma": 87.8}, "sites": [["Yb", "2i", 0.1882, 0.2837, 0.4862], ["H", "2i", 0.2306, 0.4157, 0.146], ["H", "2i", 0.1847, 0.8027, 0.093], ["H", "2i", 0.3399, 0.3925, 0.8936], ["H", "2i", 0.2793, 0.6625, 0.3357], ["H", "2i", 0.433, 0.8049, 0.8537], ["H", "2i", 0.496, 0.5868, 0.3352], ["C", "2i", 0.0621, 0.4892, 0.8571], ["C", "2i", 0.1229, 0.4646, 0.7087], ["C", "2i", 0.1298, 0.451, 0.0822], ["C", "2i", 0.1913, 0.4394, 0.9403], ["C", "2i", 0.2132, 0.9911, 0.2793], ["C", "2i", 0.3238, 0.8877, 0.052], ["C", "2i", 0.3608, 0.9981, 0.1339], ["C", "2i", 0.4182, 0.9296, 0.5593], ["C", "2i", 0.4622, 0.8889, 0.9184], ["O", "2i", 0.0267, 0.5343, 0.6217], ["O", "2i", 0.1138, 0.8378, 0.3508], ["O", "2i", 0.1986, 0.1324, 0.325], ["O", "2i", 0.2494, 0.9914, 0.6091], ["O", "2i", 0.2652, 0.3583, 0.672], ["O", "2i", 0.3608, 0.5525, 0.3372], ["O", "2i", 0.4699, 0.7656, 0.5955]], "relaxed_in": "r²SCAN+rVV10", "starting_structure": "a measured one from the Crystallography Open Database"}, "ground_state": {"method": "r²SCAN+rVV10", "program": "our DFT code", "energy_above_hull_meV_per_atom": 132, "magnetic_order": "antiferromagnetic", "kind_of_order_is_decided_in_this_method": false}, "notes_on_the_results": {"notes": ["The basins leave out 4% of the cell, where the density is under 0.001 electrons per bohr³.", "The remaining notes are on the crystal's structure and ground state.", "The magnetic order is undecided, since the lowest states are too close to rank with confidence.", "The gap depends on the order: in r²SCAN+rVV10 and on the same k-points, another state, with a net moment of 1.0 μB per formula unit, has a gap that is 0.06 eV narrower."]}, "run_times": {"this_property": ["Our DFT code, r²SCAN+rVV10 single point with Bader charges (46 atoms, 100 k-points, spin-polarised): 7.9 min on 16 vCPUs (AMD EPYC)."]}}